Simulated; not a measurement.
{"material": "amorphous SiO₂/largely crystalline HfO₂ with an oxide layer of 75% Li and 25% Sr", "family": "dipole layers between amorphous silica and largely crystalline hafnia", "design": {"dopant": "Sr", "codopant": "Li", "share": 75}, "added_cations_1e14_per_cm2": {"Li": 5.44, "Sr": 1.81}, "method": "Learned potentials made this structure. NEP89 quenched the two films, and PET-MAD relaxed them, and then, with every mass set to 25 u, melted the middle of the stack at 5000 K, held it at 3200 K for 4.5 ps, cooled it to 1400 K in 9 ps and then to 100 K, and relaxed it. r²SCAN at 500 eV (PAW, Γ point, dipole correction) then relaxed it for up to 12 steps, towards 0.12 eV/Å. Atoms tagged 0 stayed where the potentials put them, and those tagged 2 moved as one body. The undoped stacks' and crystalline oxides' values were calculated beforehand in the DFT code, with the same PAW files. A threshold shift is the vacuum step of a blank, which is the same stack with a layer of HfO₂, less this stack's.", "check_against_measurements": "This method missed its check: for six elements, differences between mean shifts were 0.32 V off, where 0.25 was allowed and predicting no change gives 0.44. That supports a large change's direction, and not its size. The other quantities are unchecked. No measured shift was compared for Li. Measured with Sr alone, in other stacks: the most negative of five caps of unknown dose (Kirsch et al., Applied Physics Letters, 2008), whose shifts were 0.25 to 0.6 V in size (Sivasubramani et al., VLSI Symposium 2007).", "limits": "There is no silicon channel, gate metal or fixed charge, and the layer was put at the interface by hand. The potentials have no explicit long-range electrostatics. PET-MAD's energies favour large dipoles more than r²SCAN's do, so it probably exaggerates differences between layers. The slab's free faces can set its gap. The melt's height is fixed by an assumed volume for each oxide, which the added thickness mostly repeats.", "note": "This is one small glass. Its step scatters from glass to glass by 0.6 to 1.2 V, depending on the layer, so only the mean of many is a prediction. A state's shares are as the DFT code divides it among the atoms, and another division would give other shares.", "zero_of_the_shifts": "The blank only adds HfO₂ to HfO₂, which should shift nothing, yet its vacuum step lies 0.26 ± 0.05 V from that of the stack with no layer, for an unknown cause. So the zero of these shifts is unsure by about that much, and those from the blank were mostly more negative than the measured ones.", "threshold_shift_of_all_cells_V": {"mean": -1.035, "standard_error": 0.076, "cells": 128, "mean_from_the_stack_with_no_layer": -0.77}, "r2SCAN": {"vacuum_step_hafnia_less_silica_eV": 0.191, "slab_gap_eV": 4.101, "highest_filled_state_shares": {"O": 0.95, "Si": 0.0, "Hf": 0.05, "Li": 0.0, "Sr": 0.0}, "lowest_empty_state_shares": {"O": 0.69, "Si": 0.26, "Hf": 0.0, "Li": 0.04, "Sr": 0.0}, "threshold_shift_V": -1.53, "largest_force_left_eV_per_angstrom": 0.116, "dopants": {"Li": {"effective_coordination_number": 2.95, "oxygen_bond_angstrom": 1.947, "share_of_its_oxygens_on_Si": 0.53, "share_of_its_oxygens_on_Hf": 0.53}, "Sr": {"effective_coordination_number": 5.87, "oxygen_bond_angstrom": 2.531, "share_of_its_oxygens_on_Si": 0.56, "share_of_its_oxygens_on_Hf": 0.67}}, "Si_O_Si_bridges": 42, "oxygens_on_one_Si": 12, "O_O_bonds": 0}, "structure_from_the_learned_potentials": {"cell_angstrom": [10.5, 10.5, 28.0], "elements": "O Si O O O O Si O O O Si O O O Si O O Si O Si O Si O O O Si O Si Si O Si Si O O O O Si O O O O O Si O O O O O Si Si Si Si O O O O O O O O Si O O Si Si Si O O Si O Si O Hf O O O Hf Hf Hf O O O Hf Hf O O O Hf Hf O O Hf O O O O Hf O O Hf Hf Hf O O O O O O Hf O Hf O O O O O Hf O Hf Hf O Hf O Hf O O O O O O Hf O Hf O O O O O Hf Hf O O O O O O Li Li Li Li O Li O Sr Li Sr O", "tags": "1010111101100101101110101000101111011100001000010010101001000001011011002222222111221221121211111221122211222111212121212121212122112212121112111111111111111", "positions_angstrom": [[0.607, 8.863, 14.729], [9.276, 6.598, 8.987], [3.098, 8.83, 13.932], [2.996, 5.014, 5.27], [7.005, 2.425, 11.164], [8.294, 8.599, 11.724], [9.106, 6.397, 14.526], [1.632, 1.754, 13.612], [1.563, 6.036, 7.001], [8.559, 6.355, 10.394], [1.607, 0.948, 12.239], [9.256, 2.443, 7.554], [2.486, 1.594, 8.994], [6.762, 10.25, 10.749], [8.118, 1.306, 7.443], [3.052, 0.582, 11.505], [5.612, 4.434, 12.865], [5.619, 5.34, 8.541], [6.734, 10.174, 13.374], [3.466, 0.681, 9.965], [8.809, 0.802, 12.034], [3.418, 9.474, 7.524], [2.194, 4.898, 13.742], [8.483, 7.932, 8.468], [1.042, 9.908, 12.387], [4.455, 5.193, 5.972], [5.246, 6.572, 5.61], [1.819, 4.564, 6.337], [6.589, 7.48, 15.415], [4.248, 5.209, 7.63], [1.589, 8.729, 13.4], [0.541, 3.426, 10.546], [8.028, 7.642, 14.692], [9.475, 3.375, 11.105], [0.328, 7.123, 8.933], [6.47, 6.726, 11.97], [7.688, 10.087, 12.142], [1.337, 4.718, 11.233], [0.644, 3.569, 8.841], [4.739, 2.2, 7.687], [10.146, 8.079, 6.559], [4.772, 8.794, 6.948], [8.097, 6.983, 11.832], [6.522, 4.073, 8.022], [7.016, 1.912, 6.409], [3.622, 9.763, 9.126], [6.17, 6.789, 8.068], [4.896, 1.42, 10.057], [5.922, 2.996, 6.93], [5.887, 7.631, 6.695], [6.46, 1.264, 10.198], [8.675, 8.676, 7.043], [0.04, 6.148, 15.147], [8.685, 10.321, 7.092], [0.999, 1.964, 11.082], [0.257, 4.085, 6.234], [2.465, 3.141, 6.858], [1.485, 7.188, 12.668], [2.119, 8.528, 7.377], [7.323, 1.287, 8.858], [10.026, 3.853, 7.687], [3.101, 0.407, 6.791], [5.366, 3.873, 5.67], [5.288, 5.549, 11.738], [0.922, 7.451, 7.44], [8.431, 2.418, 11.953], [8.202, 2.989, 13.444], [9.201, 5.213, 8.088], [2.166, 5.699, 12.344], [5.468, 5.219, 10.131], [3.167, 1.871, 7.539], [7.318, 8.254, 6.205], [9.771, 2.237, 21.201], [8.416, 9.241, 22.661], [3.166, 5.737, 22.671], [8.416, 5.736, 22.663], [9.784, 5.736, 21.194], [7.115, 3.984, 22.3], [9.784, 9.238, 21.192], [9.51, 5.738, 19.047], [4.33, 0.495, 17.049], [6.847, 4.001, 16.861], [1.869, 7.486, 22.301], [7.121, 7.487, 22.292], [1.877, 8.231, 17.22], [8.358, 0.501, 20.711], [5.966, 2.239, 22.729], [0.366, 2.062, 17.57], [8.344, 7.477, 18.616], [3.108, 3.979, 20.72], [1.81, 5.644, 18.269], [1.862, 0.489, 22.308], [9.552, 0.502, 16.946], [4.055, 9.28, 19.019], [4.332, 3.99, 17.012], [5.62, 8.778, 15.351], [5.548, 9.294, 17.456], [0.714, 2.237, 22.73], [5.637, 3.985, 20.916], [5.693, 2.219, 17.28], [2.841, 3.942, 18.437], [4.532, 5.737, 21.198], [0.388, 3.984, 20.918], [5.976, 5.742, 22.721], [9.564, 7.693, 17.077], [9.55, 2.15, 19.121], [3.12, 7.489, 20.717], [5.636, 0.491, 20.916], [4.52, 2.238, 21.208], [1.771, 2.282, 19.029], [3.039, 0.626, 18.617], [7.04, 5.688, 18.778], [5.977, 9.236, 22.722], [6.814, 0.413, 16.955], [5.647, 7.489, 20.904], [1.787, 3.21, 16.636], [7.115, 0.49, 22.3], [7.108, 2.247, 18.705], [4.531, 9.239, 21.2], [0.238, 9.224, 16.656], [3.158, 2.24, 22.689], [2.921, 7.276, 18.591], [8.359, 3.978, 20.712], [8.313, 3.999, 18.504], [0.725, 5.741, 22.725], [9.538, 9.288, 19.084], [3.165, 9.24, 22.672], [4.336, 2.246, 18.968], [0.388, 0.491, 20.917], [3.107, 0.501, 20.722], [5.588, 5.642, 17.434], [4.268, 5.633, 19.061], [1.863, 3.984, 22.307], [8.408, 2.239, 22.68], [4.369, 7.405, 17.208], [0.398, 7.488, 20.908], [5.769, 2.371, 15.162], [8.371, 7.489, 20.707], [8.223, 0.416, 18.556], [6.731, 4.032, 14.533], [6.973, 9.222, 18.857], [0.724, 9.234, 22.724], [1.514, 0.29, 17.387], [9.107, 6.314, 12.871], [8.354, 5.052, 14.979], [9.656, 3.646, 17.04], [6.726, 0.568, 14.973], [4.902, 9.366, 13.637], [1.736, 6.413, 14.809], [0.101, 5.887, 17.32], [5.871, 6.007, 15.234], [3.347, 8.522, 15.741], [3.72, 5.995, 11.836], [0.005, 3.702, 14.605], [7.215, 8.647, 9.827], [3.347, 2.97, 14.745], [6.878, 7.476, 17.041]]}, "structure_after_r2SCAN": {"cell_angstrom": [10.5, 10.5, 28.0], "elements": "O Si O O O O Si O O O Si O O O Si O O Si O Si O Si O O O Si O Si Si O Si Si O O O O Si O O O O O Si O O O O O Si Si Si Si O O O O O O O O Si O O Si Si Si O O Si O Si O Hf O O O Hf Hf Hf O O O Hf Hf O O O Hf Hf O O Hf O O O O Hf O O Hf Hf Hf O O O O O O Hf O Hf O O O O O Hf O Hf Hf O Hf O Hf O O O O O O Hf O Hf O O O O O Hf Hf O O O O O O Li Li Li Li O Li O Sr Li Sr O", "tags": "1010111101100101101110101000101111011100001000010010101001000001011011002222222111221221121211111221122211222111212121212121212122112212121112111111111111111", "positions_angstrom": [[0.483, 8.641, 14.547], [9.276, 6.598, 8.987], [3.007, 8.768, 13.788], [2.996, 5.014, 5.27], [6.996, 2.298, 11.173], [8.262, 8.46, 11.656], [9.073, 6.186, 14.436], [1.471, 1.582, 13.511], [1.563, 6.036, 7.001], [8.494, 6.285, 10.335], [1.498, 0.784, 12.141], [9.256, 2.443, 7.554], [2.486, 1.594, 8.994], [6.74, 10.129, 10.64], [8.118, 1.306, 7.443], [3.005, 0.516, 11.489], [5.612, 4.206, 12.748], [5.619, 5.34, 8.541], [6.663, 10.017, 13.242], [3.45, 0.666, 9.966], [8.801, 0.63, 11.92], [3.418, 9.474, 7.524], [2.224, 4.751, 13.697], [8.483, 7.932, 8.468], [0.964, 9.734, 12.213], [4.455, 5.193, 5.972], [5.246, 6.572, 5.61], [1.819, 4.564, 6.337], [6.488, 7.165, 15.215], [4.248, 5.209, 7.63], [1.508, 8.571, 13.264], [0.52, 3.315, 10.518], [7.932, 7.4, 14.517], [9.454, 3.251, 11.066], [0.328, 7.123, 8.933], [6.453, 6.582, 11.987], [7.653, 9.942, 12.045], [1.348, 4.56, 11.212], [0.644, 3.569, 8.841], [4.739, 2.2, 7.687], [10.146, 8.079, 6.559], [4.772, 8.794, 6.948], [8.069, 6.848, 11.815], [6.522, 4.073, 8.022], [7.016, 1.912, 6.409], [3.622, 9.763, 9.126], [6.17, 6.789, 8.068], [4.882, 1.39, 10.071], [5.922, 2.996, 6.93], [5.887, 7.631, 6.695], [6.444, 1.173, 10.18], [8.675, 8.676, 7.043], [0.028, 5.91, 14.996], [8.685, 10.321, 7.092], [0.921, 1.805, 10.972], [0.257, 4.085, 6.234], [2.465, 3.141, 6.858], [1.468, 7.029, 12.553], [2.119, 8.528, 7.377], [7.323, 1.287, 8.858], [10.026, 3.853, 7.687], [3.101, 0.407, 6.791], [5.366, 3.873, 5.67], [5.284, 5.409, 11.73], [0.922, 7.451, 7.44], [8.444, 2.25, 11.905], [8.254, 2.753, 13.414], [9.201, 5.213, 8.088], [2.173, 5.551, 12.307], [5.461, 5.172, 10.107], [3.167, 1.871, 7.539], [7.318, 8.254, 6.205], [9.706, 1.849, 20.969], [8.351, 8.853, 22.429], [3.1, 5.348, 22.439], [8.35, 5.348, 22.431], [9.719, 5.348, 20.962], [7.049, 3.596, 22.068], [9.718, 8.85, 20.96], [9.437, 5.366, 18.809], [4.247, 0.13, 16.826], [6.792, 3.658, 16.649], [1.804, 7.098, 22.069], [7.056, 7.099, 22.06], [1.764, 7.835, 16.995], [8.292, 0.113, 20.479], [5.901, 1.851, 22.497], [0.307, 1.682, 17.35], [8.243, 7.096, 18.394], [3.042, 3.591, 20.488], [1.734, 5.26, 18.062], [1.796, 0.101, 22.076], [9.459, 0.15, 16.72], [3.981, 8.903, 18.787], [4.275, 3.634, 16.785], [5.51, 8.448, 15.152], [5.478, 8.934, 17.269], [0.648, 1.849, 22.498], [5.571, 3.596, 20.684], [5.62, 1.859, 17.075], [2.772, 3.568, 18.216], [4.466, 5.349, 20.966], [0.323, 3.596, 20.686], [5.911, 5.354, 22.489], [9.417, 7.314, 16.824], [9.483, 1.767, 18.887], [3.055, 7.101, 20.485], [5.57, 0.103, 20.684], [4.454, 1.85, 20.976], [1.701, 1.91, 18.811], [2.967, 0.258, 18.398], [6.957, 5.326, 18.565], [5.912, 8.847, 22.49], [6.734, 0.046, 16.768], [5.581, 7.1, 20.672], [1.743, 2.837, 16.429], [7.049, 0.102, 22.068], [7.041, 1.892, 18.479], [4.466, 8.85, 20.968], [0.114, 8.866, 16.515], [3.092, 1.852, 22.457], [2.836, 6.896, 18.362], [8.293, 3.59, 20.48], [8.254, 3.636, 18.284], [0.659, 5.352, 22.493], [9.507, 8.91, 18.816], [3.1, 8.852, 22.44], [4.264, 1.88, 18.735], [0.322, 0.103, 20.685], [3.041, 0.112, 20.49], [5.501, 5.294, 17.231], [4.187, 5.258, 18.833], [1.798, 3.596, 22.075], [8.343, 1.851, 22.448], [4.268, 7.033, 16.977], [0.333, 7.1, 20.676], [5.732, 2.05, 14.96], [8.306, 7.101, 20.475], [8.155, 0.054, 18.338], [6.723, 3.749, 14.438], [6.909, 8.852, 18.66], [0.658, 8.846, 22.492], [1.426, -0.104, 17.21], [9.117, 6.124, 12.772], [8.306, 4.852, 14.882], [9.599, 3.277, 16.828], [6.708, 0.316, 14.852], [4.847, 9.183, 13.518], [1.719, 6.257, 14.757], [0.028, 5.565, 17.158], [5.794, 5.684, 15.032], [3.275, 8.316, 15.578], [3.722, 5.86, 11.808], [0.002, 3.506, 14.514], [7.142, 8.469, 9.834], [3.324, 2.721, 14.547], [6.766, 7.13, 16.842]]}, "run_times": ["melt and quench of 2 cells with the learned potential PET-MAD, 64 runs (157 atoms): 3,216 to 5,076 s each on 4 vCPUs (AMD EPYC).", "r²SCAN relaxation, 128 runs (157 atoms): 80 to 782 s each on 16 vCPUs (AMD EPYC, Intel Xeon).", "HSE06 single point, 4 runs (157 atoms): 375 to 654 s each on 16 vCPUs (AMD EPYC)."]}